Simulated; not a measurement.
{"formula": "CuMgSi4O10", "space_group": "P4/ncc", "property": "refractive index and optical absorption", "method": {"name": "r²SCAN by independent particles, moved to HSE06's gap, without excitons, local fields, phonons or spin–orbit coupling", "program": "dft", "known_error": "We have no test on magnets, and in our tests on 54 other crystals with direct gaps over 1.2 eV, it missed the refractive index measured below the gap by 3% on average."}, "notes": ["In a magnet one shift for all transitions is crude, and those within an ion's own shell, which colour many such crystals, are missing.", "The onsets share the error of HSE06's gap. In our tests on nine magnetic oxides of copper, HSE06's gap was always wider than the measured one, by 1.4 eV on average.", "The remaining notes are on the crystal's structure and ground state.", "r²SCAN can choose the wrong magnetic order, or give one to a crystal that really has none."], "caution": "Some of these results are doubtful; see the notes after them.", "structure": {"origin_choice": 2, "cell": {"a": 7.162, "c": 14.687}, "sites": [["Cu", "4c", 0.25, 0.25, 0.0714], ["Mg", "4b", 0.75, 0.25, 0], ["Si", "16g", 0.0086, 0.5815, 0.1434], ["O", "8f", 0.5515, 0.4485, 0.25], ["O", "16g", 0.0042, 0.6959, 0.6223], ["O", "16g", 0.0096, 0.6666, 0.4253]], "relaxed_in": "r²SCAN", "starting_structure": "a calculated one from the Alexandria database"}, "values": {"refractive_index_at_long_wavelengths": 1.59, "electronic_permittivity": 2.52, "refractive_index_at_589_nm": 1.6, "refractive_index_at_589_nm_by_polarisation": {"across c": 1.61, "along c": 1.57}, "birefringence_at_long_wavelengths": 0.036, "birefringence_at_589_nm": 0.041, "abbe_number": 67, "onset_of_direct_absorption_at_1_per_μm_eV": 5.05, "onset_above_band_gap_eV": 0.57, "onset_of_direct_absorption_at_10_per_μm_eV": 5.99, "direct_absorption_at_589_nm_per_μm": 0, "efficiency_of_an_ideal_solar_cell_0.5_μm_thick_by_direct_absorption_percent": 0.0}, "ground_state": {"method": "r²SCAN", "program": "dft", "energy_above_hull_meV_per_atom": 61, "magnetic_order": "ferromagnetic", "kind_of_order_is_decided_in_this_method": false}, "notes_on_the_results": {"notes": ["Every transition is moved up by 2.29 eV, which makes the least direct gap 5.02 eV, as in HSE06. The band gap in HSE06 is 4.48 eV, and without a phonon or the flip of a spin nothing is absorbed between the two.", "The transition across r²SCAN's least direct gap, at Γ, is forbidden or nearly so: its Kane energy 2|p|²/m is under 0.01 eV. The first transition at that point whose mean Kane energy is 1 eV or more lies 1.47 eV higher.", "Some polarisation reaches 1 per μm at 5.04 eV, but from 5.47 to 5.70 eV none does, and only at 6.70 eV do they all. By axis, it is first reached at 5.04 eV across c and 6.70 eV along c. In between, the strongest absorption falls back to 0.00 per μm, at 5.57 eV.", "Up to 12 eV, the mean ε₂, smoothed by 0.1 eV, has peaks of 0.65 at 6.0 eV, 0.70 at 6.7 eV and 0.57 at 7.5 eV.", "A weaker band lies below the main absorption, and the onset at 1 per μm may be either's.", "The remaining notes are on the crystal's structure and ground state.", "The magnetic order is undecided, since the lowest states are too close to rank with confidence.", "The gap depends on the order: in r²SCAN and on the same k-points, another state, with opposed spins and no net moment, has a gap that is 0.07 eV wider.", "Without a U, the gap in r²SCAN of a compound with moments on an open d shell can be several times too narrow."]}, "run_times": {"this_property": ["HSE06 single point with band energies (64 atoms, 8 k-points, bands at 4 k-points, spin-polarised): 2.2 min on 32 vCPUs (Intel Xeon).", "r²SCAN single point with independent-particle optics (64 atoms, 64 k-points, 383 bands, k·p interpolation between the k-points, spin-polarised): 73 s on 16 vCPUs (AMD EPYC).", "r²SCAN single point with independent-particle optics (64 atoms, 64 k-points, 1 k-point for the optics, 94 empty bands, spin-polarised): 3.0 min on 16 vCPUs (Intel Xeon).", "Together these used 2.3 vCPU-hours."]}}